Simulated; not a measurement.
{"formula": "Mg2MnAsO6", "space_group": "P1", "property": "lattice thermal conductivity", "of": {"temperature_K": 300}, "method": {"name": "the phonons' Boltzmann equation with three-phonon, four-phonon and isotope scattering but none by spins, and wave-like tunnelling between branches, on forces from r²SCAN+U", "program": "The DFT code, phono3py 4.13 and FourPhonon 1.3, with our own scripts for the force constants", "known_error": "In our test of r²SCAN near 300 K on 44 crystals that are bonded in three dimensions, it lay typically 13% above single crystals' measured values and 50% above polycrystals', and one in ten was off by a factor of 2. None of those was a metal or a magnet, or held hydrogen."}, "notes": ["The conductivity is a mean over directions, for the perfect lattice as it is at 0 K, whether or not that survives to this temperature.", "The force constants were fitted to the forces in 142 randomly displaced supercells, with Born charges found by perturbation theory with PBEsol+U, on the crystal as relaxed in that, with a U of 3.9 eV on Mn.", "The forces are those of the antiferromagnetic state that was calculated, at 0 K. Heat that the spins carry is left out, and so is their scattering of phonons. That scattering would lower the lattice's part, above all where the spins are disordered. In our test at 300 K, MnF₂, MnO and MnTe, and NiO and Fe₂O₃ with a U, came out at 0.7 to 1.4 times their measured conductivities, but Cr₂O₃ at 3.4 times.", "The strongest bonds set the cubic forces' share, which says little of a loosely held atom.", "The carriers' medians are weighted by the heat that each mode carries, and that of the free path needn't be the product of the other two. These medians follow whichever modes still carry the heat, so more scattering can raise them.", "Branches are counted from the lowest at each wavevector.", "The phonons' mesh has 891 wavevectors, and a listed mode's share of the heat is that of all its equivalent wavevectors together. The modes nearest Γ also stand for the longer waves that the mesh misses, so their shares, and those of the lowest frequencies, depend on the mesh.", "Tunnelling between branches is in the conductivity, and is left out of the shares of the heat and of the medians.", "The crystal is taken as perfectly ordered, and any mixing of its elements on one kind of site, as in a solid solution, would usually lower the conductivity, and greatly if their masses differ widely.", "An element's sites are numbered in the order in which the structure lists them.", "The heat capacity and the diffusivity too are the vibrations' alone.", "Wavevectors q are in the reciprocal axes of the conventional cell.", "The remaining notes are on the crystal's structure and ground state.", "In our tests on oxides, the gap in r²SCAN with a U missed measured ones by 0.5 eV on average, and was about as often too wide as too narrow.", "r²SCAN+U can choose the wrong magnetic order, or give one to a crystal that really has none."], "values": {"conductivity_W_per_m_K": 13, "conductivity_by_axis_W_per_m_K": {"a": 14, "b": 13, "c": 14}, "principal_conductivities_W_per_m_K": [10, 14, 14], "isotopically_pure_conductivity_W_per_m_K": 13, "conductivity_in_100_nm_grains_W_per_m_K": 8.0, "conductivity_by_axis_within_one_100_nm_grain_W_per_m_K": {"a": 8.7, "b": 7.9, "c": 8.8}, "frequency_below_which_heat_is_carried_in_100_nm_grains_cm-1": {"50%": 125, "90%": 280}, "percent_of_heat_by_the_lowest_three_branches_in_100_nm_grains": 80, "lattice_thermal_diffusivity_mm2_per_s": 4.2, "isochoric_heat_capacity_MJ_per_m3_K": 3.05, "heat_carriers": {"median_free_path_nm": 46, "median_speed_km_per_s": 4.5, "median_lifetime_ps": 8.8, "percent_of_heat_capacity_that_carries_half_the_heat": 0.83}, "frequency_below_which_heat_is_carried_cm-1": {"50%": 100, "90%": 211}, "percent_of_heat_by_frequency_cm-1": {"0 to 50": 17, "50 to 100": 33, "100 to 150": 29, "150 to 200": 11, "200 to 250": 3, "250 to 300": 3, "300 to 350": 2, "over 350": 3}, "percent_of_heat_by_branch": {"1": 27, "2": 32, "3": 29, "4": 2, "5": 1, "6": 2, "7 to 30": 8}, "modes_that_carry_the_most_heat": [{"branch": 3, "at": "q = (0, 0, 1/9)", "equivalent_wavevectors": 2, "frequency_cm-1": 67, "speed_km_per_s": 8.1, "lifetime_ps": 36, "percent_of_heat": 3.2}, {"branch": 3, "at": "q = (1/11, 1/9, 0)", "equivalent_wavevectors": 2, "frequency_cm-1": 73, "speed_km_per_s": 8.5, "lifetime_ps": 28, "percent_of_heat": 2.8}, {"branch": 3, "at": "q = (1/11, 0, 0)", "equivalent_wavevectors": 2, "frequency_cm-1": 59, "speed_km_per_s": 7.9, "lifetime_ps": 32, "percent_of_heat": 2.5}, {"branch": 1, "at": "q = (1/11, 0, −1/9)", "equivalent_wavevectors": 2, "frequency_cm-1": 43, "speed_km_per_s": 4.7, "lifetime_ps": 78, "percent_of_heat": 2.3}, {"branch": 3, "at": "q = (0, 1/9, 1/9)", "equivalent_wavevectors": 2, "frequency_cm-1": 75, "speed_km_per_s": 8.2, "lifetime_ps": 19, "percent_of_heat": 1.9}, {"branch": 2, "at": "q = (1/11, 1/9, 1/9)", "equivalent_wavevectors": 2, "frequency_cm-1": 46, "speed_km_per_s": 4.8, "lifetime_ps": 60, "percent_of_heat": 1.9}, {"branch": 2, "at": "q = (0, 1/9, 0)", "equivalent_wavevectors": 2, "frequency_cm-1": 48, "speed_km_per_s": 4.9, "lifetime_ps": 46, "percent_of_heat": 1.4}, {"branch": 2, "at": "q = (1/11, 0, 0)", "equivalent_wavevectors": 2, "frequency_cm-1": 33, "speed_km_per_s": 4.8, "lifetime_ps": 45, "percent_of_heat": 1.3}], "heat_capacity_weighted_anharmonic_linewidth_percent_of_frequency": 1.3, "cubic_forces_at_classical_thermal_displacements_percent_of_harmonic": 13, "four_phonon_percent_of_heat_carrying_phonons_scattering": 3, "tunnelling_percent_of_conductivity": 3}, "structure": {"cell": {"a": 4.936, "b": 5.054, "c": 5.236, "alpha": 62.54, "beta": 89.83, "gamma": 61.69}, "sites": [["Mg", "1a", 0, 0, 0], ["Mg", "1a", 0.4881, 0.0138, 0.4838], ["Mn", "1a", 0.2749, 0.4451, 0.8553], ["As", "1a", 0.7862, 0.4241, 0.3743], ["O", "1a", 0.0536, 0.2727, 0.1611], ["O", "1a", 0.1624, 0.2637, 0.6544], ["O", "1a", 0.424, 0.5209, 0.1594], ["O", "1a", 0.5695, 0.5253, 0.65], ["O", "1a", 0.697, 0.8619, 0.1847], ["O", "1a", 0.8845, 0.973, 0.6316]], "relaxed_in": "r²SCAN+U (U = 1.7 eV on Mn)", "starting_structure": "a calculated one from the Alexandria database"}, "ground_state": {"method": "r²SCAN+U", "program": "dft", "energy_above_hull_meV_per_atom": 92, "magnetic_order": "antiferromagnetic"}, "notes_on_the_results": {"notes": ["The direction of the lowest principal value lies 11° from the normal to a and c.", "The conductivity would be 3% higher without four-phonon scattering, and unchanged in the relaxation-time approximation.", "Our own correction for the longest sound waves, which phono3py's mesh samples poorly, gives 15% of the conductivity.", "The grains' walls are taken to scatter every phonon. The conductivity in grains includes 0.38 W/(m K) of tunnelling, which was calculated again with the walls' scattering added to the modes' widths. The values by axis within one grain include tunnelling.", "By the fitted force constants, the lowest optical mode at Γ is 212 cm⁻¹, with 41% of its kinetic energy on Mn, 32% on Mg (17% on Mg1 and 15% on Mg2), 16% on O and 12% on As; and the lowest mode of the waves that double the cell, at q = (0, 0, 1/2), is 138 cm⁻¹, with 42% of its kinetic energy on As, 34% on O and 16% on Mg (15% on Mg2). A mode can be low because its atoms are heavy, so these shares needn't show which atom is held most loosely.", "A separate calculation of its harmonic spectrum, by frozen waves, found no imaginary mode at its own wavevectors."]}, "run_times": {"this_property": ["Drawing of randomly displaced supercells: 6 s on 4 vCPUs (AMD EPYC).", "r²SCAN+U single point, 146 runs (spin-polarised): from 11 s (60 atoms, 12 k-points) to 3.1 min (100 atoms, 18 k-points) on 16 vCPUs, summing to 2.0 h.", "PBEsol+U single point, 4 runs (20 atoms, spin-polarised): from 18 s (24 k-points, light settings) to 50 s (60 k-points) on 4 vCPUs (Intel Xeon), summing to 2.3 min.", "PBEsol+U single point (20 atoms, 192 k-points, spin-polarised): 28 s on 16 vCPUs (Intel Xeon).", "PBEsol+U search for the lowest filling of the orbitals, 2 runs (20 atoms, 18 k-points, spin-polarised, light settings): 16 to 22 s each on 4 vCPUs (Intel Xeon).", "PBEsol+U relaxation (20 atoms, 60 k-points, spin-polarised, 9 steps): 11 s on 16 vCPUs (AMD EPYC).", "PBEsol+U single point with band energies, 2 runs (20 atoms, 192 k-points, spin-polarised): 25 s (bands at 189 k-points) and 36 s (bands at 39 k-points) on 16 vCPUs.", "PBEsol+U DFPT permittivity and Born charges with their ground state (20 atoms, 120 k-points, further k-points of its own for the field's response, spin-polarised): 35 s on 16 vCPUs (AMD EPYC).", "phono3py and FourPhonon, phonon Boltzmann transport with three-phonon scattering and randomly sampled four-phonon processes, after a fit of force constants to given forces (10 atoms, 891 three-phonon q-points): 17 min on 16 vCPUs (AMD EPYC).", "Together these used 37 vCPU-hours."]}}